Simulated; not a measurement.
{"formula": "BeSiN2", "space_group": "Pna2_1", "property": "the elastic constants, and the bulk, shear and Young's moduli", "method": {"name": "small strains, starting from the crystal as relaxed in BEEF-vdW", "program": "VASP 6.6.1", "run_in": "BEEF-vdW", "as_run": ["VASP strained the relaxed crystal, in BEEF-vdW."], "in_general": "The cell is strained slightly along each independent direction, its atoms are relaxed, and the elastic constants are read from the stresses, in the ground state's own method and magnetic order. The moduli are Hill's means for a dense polycrystal at 0 K. They say how a perfect crystal gives at first, and nothing of when it yields or breaks. Our DFT code, VASP or ABINIT gives the forces and stresses, and our own scripts fit the constants to them. Outside our DFT code they also relax the atoms, and they correct VASP's stress for its cutoff."}, "notes": ["VASP strained the relaxed crystal, in BEEF-vdW."], "values": {"bulk_modulus_in_GPa": 219, "shear_modulus_in_GPa": 178, "Young's_modulus_in_GPa": 419}, "structure": {"cell": {"a": 4.998, "b": 5.777, "c": 4.703}, "sites": [["Be", "4a", 0.0832, 0.1256, 0], ["Si", "4a", 0.0848, 0.6251, -0.0005], ["N", "4a", 0.0849, 0.1281, 0.3794], ["N", "4a", 0.0789, 0.6221, 0.3737]], "relaxed_in": "BEEF-vdW", "starting_structure": "a measured one from the Crystallography Open Database"}, "notes_on_the_results": {"notes": ["Elastic constants in GPa (atoms relaxed under strains of about 1%, x along a and y in the plane of a and b): C₁₁ = 491, C₁₂ = 116, C₁₃ = 69.7, C₂₂ = 463, C₂₃ = 69.9, C₃₃ = 508, C₄₄ = 157, C₅₅ = 150, C₆₆ = 186.", "A polycrystal, by Hill's mean: bulk modulus 219 GPa, shear modulus 178 GPa, Young's modulus 419 GPa, Poisson's ratio 0.18."]}, "run_times": {"this_calculation": ["The learned potential PET-OMat, finite-difference Hessian to precondition DFT's relaxation, 6 runs (16 atoms): 13 to 15 s each on 4 vCPUs (AMD EPYC), summing to 86 s.", "VASP, BEEF-vdW relaxation in a fixed cell for the elastic constants, 6 runs (16 atoms, 150 k-points): from 76 s to 3.0 min (both of those: 4 steps) on 32 vCPUs, summing to 14 min.", "Together these used 7.3 vCPU-hours."]}}